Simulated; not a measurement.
{"material": "amorphous SiO₂/largely crystalline HfO₂ with an oxide layer of 75% Sr and 25% Ga", "family": "dipole layers between amorphous silica and largely crystalline hafnia", "design": {"dopant": "Sr", "codopant": "Ga", "share": 25}, "added_cations_1e14_per_cm2": {"Ga": 1.81, "Sr": 5.44}, "method": "Learned potentials made this structure. NEP89 quenched the two films, and PET-MAD relaxed them, and then, with every mass set to 25 u, melted the middle of the stack at 5000 K, held it at 3200 K for 4.5 ps, cooled it to 1400 K in 9 ps and then to 100 K, and relaxed it. r²SCAN at 500 eV (PAW, Γ point, dipole correction) then relaxed it for up to 12 steps, towards 0.12 eV/Å. Atoms tagged 0 stayed where the potentials put them, and those tagged 2 moved as one body. The undoped stacks' and crystalline oxides' values were calculated beforehand in the DFT code, with the same PAW files. A threshold shift is the vacuum step of a blank, which is the same stack with a layer of HfO₂, less this stack's.", "check_against_measurements": "This method missed its check: for six elements, differences between mean shifts were 0.32 V off, where 0.25 was allowed and predicting no change gives 0.44. That supports a large change's direction, and not its size. The other quantities are unchecked. No measured shift was compared for Ga. Measured with Sr alone, in other stacks: the most negative of five caps of unknown dose (Kirsch et al., Applied Physics Letters, 2008), whose shifts were 0.25 to 0.6 V in size (Sivasubramani et al., VLSI Symposium 2007).", "limits": "There is no silicon channel, gate metal or fixed charge, and the layer was put at the interface by hand. The potentials have no explicit long-range electrostatics. PET-MAD's energies favour large dipoles more than r²SCAN's do, so it probably exaggerates differences between layers. The slab's free faces can set its gap. The melt's height is fixed by an assumed volume for each oxide, which the added thickness mostly repeats.", "note": "This is one small glass. Its step scatters from glass to glass by 0.6 to 1.2 V, depending on the layer, so only the mean of many is a prediction. A state's shares are as the DFT code divides it among the atoms, and another division would give other shares.", "zero_of_the_shifts": "The blank only adds HfO₂ to HfO₂, which should shift nothing, yet its vacuum step lies 0.26 ± 0.05 V from that of the stack with no layer, for an unknown cause. So the zero of these shifts is unsure by about that much, and those from the blank were mostly more negative than the measured ones.", "threshold_shift_of_all_cells_V": {"mean": -0.777, "standard_error": 0.074, "cells": 128, "mean_from_the_stack_with_no_layer": -0.512}, "r2SCAN": {"vacuum_step_hafnia_less_silica_eV": -1.035, "slab_gap_eV": 3.387, "highest_filled_state_shares": {"O": 0.93, "Si": 0.07, "Hf": 0.0, "Sr": 0.0, "Ga": 0.0}, "lowest_empty_state_shares": {"O": 0.62, "Si": 0.09, "Hf": 0.13, "Sr": 0.09, "Ga": 0.06}, "threshold_shift_V": -0.871, "largest_force_left_eV_per_angstrom": 0.083, "dopants": {"Ga": {"effective_coordination_number": 4.24, "oxygen_bond_angstrom": 1.884, "share_of_its_oxygens_on_Si": 0.5, "share_of_its_oxygens_on_Hf": 0.38}, "Sr": {"effective_coordination_number": 4.72, "oxygen_bond_angstrom": 2.489, "share_of_its_oxygens_on_Si": 0.48, "share_of_its_oxygens_on_Hf": 0.48}}, "Si_O_Si_bridges": 44, "oxygens_on_one_Si": 8, "O_O_bonds": 0}, "structure_from_the_learned_potentials": {"cell_angstrom": [10.5, 10.5, 29.0], "elements": "O O O O O Si O Si O O O O Si O Si O Si O Si O O O O Si O Si Si Si O Si O O O Si O Si Si O Si Si O O Si O O Si O Si O O O O O O O Si Si O O O O Si O O O O O O Si O O Si O Hf O O O O Hf Hf O O Hf O O Hf O O Hf O Hf O O O O O Hf O Hf O O O O O O O Hf O O O Hf Hf Hf O O Hf O Hf Hf O O O Hf Hf Hf O O O O O O Hf Hf Hf O O Hf O O O O O O Hf O Sr O Sr O Sr O O O Ga O Sr Sr Ga O Sr O", "tags": "00010111010101100110000000010110111000000010110111001100010111111011110112222121121122112121222212112222122121122112121222111122211211121111121211111111111111111", "positions_angstrom": [[1.98, 3.914, 7.93], [7.871, 2.614, 8.048], [5.545, 5.747, 6.552], [3.849, 7.136, 8.501], [4.013, 0.08, 5.972], [1.822, 1.817, 11.959], [1.952, 5.546, 12.426], [0.731, 4.745, 11.724], [9.98, 6.447, 5.17], [9.014, 1.543, 13.004], [4.756, 4.007, 8.32], [5.389, 2.659, 10.611], [0.583, 4.335, 8.66], [5.38, 8.342, 10.425], [4.134, 8.867, 11.332], [0.914, 9.46, 8.909], [7.845, 2.907, 6.433], [0.948, 3.171, 12.019], [2.087, 0.025, 9.502], [8.814, 4.104, 5.912], [8.344, 1.584, 5.597], [6.611, 7.559, 8.229], [1.002, 4.284, 5.516], [5.262, 9.753, 6.588], [1.362, 9.98, 6.396], [8.335, 0.04, 6.12], [10.143, 5.045, 6.011], [8.725, 0.802, 11.636], [5.351, 8.254, 5.964], [5.634, 5.387, 12.318], [9.686, 10.161, 11.107], [2.798, 0.661, 8.223], [9.774, 5.159, 12.319], [6.257, 10.362, 12.96], [5.698, 1.406, 13.166], [9.176, 7.733, 5.809], [5.084, 4.227, 6.75], [10.095, 8.07, 7.105], [2.203, 3.553, 6.342], [0.196, 9.522, 7.461], [6.27, 3.27, 6.182], [4.989, 9.603, 8.175], [4.993, 2.517, 12.182], [9.394, 0.018, 7.375], [8.486, 1.945, 10.517], [5.737, 4.026, 9.715], [2.123, 1.965, 6.037], [2.924, 6.701, 13.057], [7.241, 10.478, 11.667], [5.29, 5.242, 10.728], [6.756, 10.362, 6.459], [8.835, 9.25, 5.191], [3.006, 7.833, 11.854], [4.861, 9.582, 12.595], [10.26, 2.956, 8.832], [2.582, 0.539, 6.624], [6.294, 7.138, 6.682], [3.18, 9.821, 10.451], [7.734, 7.048, 6.001], [4.497, 6.217, 13.135], [7.422, 4.177, 9.741], [8.691, 6.411, 12.224], [7.145, 5.904, 12.592], [2.215, 7.415, 14.281], [1.584, 1.227, 10.461], [10.331, 5.324, 7.613], [3.395, 2.223, 12.314], [0.773, 5.017, 10.115], [8.614, 3.016, 9.37], [5.48, 3.871, 12.973], [3.7, 4.014, 5.934], [5.029, 8.059, 8.817], [6.859, 7.534, 18.23], [1.783, 7.35, 22.302], [5.281, 0.667, 23.83], [0.033, 0.981, 22.003], [5.28, 3.474, 23.768], [5.296, 2.315, 20.14], [8.784, 2.1, 22.297], [5.504, 1.205, 18.251], [8.848, 2.516, 20.227], [1.781, 0.668, 23.825], [3.557, 3.481, 19.648], [10.417, 9.983, 18.221], [5.284, 8.728, 23.776], [5.284, 7.352, 22.306], [3.444, 7.427, 18.124], [2.182, 0.018, 16.719], [3.534, 10.016, 23.401], [3.469, 1.973, 18.261], [0.035, 10.018, 23.399], [8.738, 4.908, 19.042], [3.532, 0.982, 22.01], [8.783, 5.915, 23.827], [5.278, 5.914, 23.83], [7.037, 8.76, 21.825], [1.578, 0.857, 18.365], [0.033, 6.234, 22.008], [10.323, 3.403, 16.326], [4.88, 9.943, 19.163], [1.781, 5.914, 23.823], [3.532, 6.235, 22.007], [1.779, 3.475, 23.762], [7.032, 6.235, 22.014], [8.995, 2.086, 15.613], [3.526, 3.504, 21.812], [0.03, 4.764, 23.392], [6.518, 5.415, 17.037], [0.032, 8.755, 21.822], [1.774, 7.43, 20.182], [0.046, 3.575, 19.61], [3.529, 4.764, 23.394], [5.282, 2.1, 22.301], [9.01, 4.909, 16.026], [0.016, 2.198, 18.01], [7.034, 10.018, 23.406], [7.231, 0.048, 18.805], [1.782, 2.099, 22.294], [7.22, 3.663, 19.665], [1.786, 8.726, 23.771], [8.781, 3.476, 23.766], [0.028, 3.506, 21.809], [1.875, 6.017, 18.578], [6.862, 8.862, 19.689], [0.102, 8.617, 19.606], [0.206, 7.199, 18.122], [7.031, 3.509, 21.815], [7.033, 0.985, 22.016], [8.784, 8.727, 23.779], [1.898, 9.945, 19.764], [3.563, 4.872, 18.105], [7.031, 4.765, 23.399], [5.219, 6.195, 18.369], [3.488, 8.719, 19.723], [5.209, 7.537, 20.188], [8.788, 0.668, 23.827], [8.383, 6.268, 17.342], [1.696, 2.279, 20.1], [5.456, 1.271, 16.306], [6.933, 2.674, 18.017], [1.792, 4.761, 20.079], [3.541, 8.758, 21.82], [0.702, 4.584, 17.78], [8.784, 7.354, 22.307], [1.053, 2.526, 15.062], [0.588, 8.801, 12.377], [8.74, 8.038, 20.124], [8.038, 8.931, 9.742], [10.009, 9.906, 14.7], [1.01, 8.511, 16.115], [8.684, 7.958, 16.219], [7.011, 9.7, 14.212], [8.872, 7.153, 10.849], [10.301, 1.254, 14.269], [5.499, 4.834, 19.754], [8.558, 0.188, 16.922], [6.869, 3.322, 15.616], [8.532, 8.703, 14.56], [1.378, 0.732, 13.076], [3.307, 1.309, 15.144], [9.16, 7.469, 13.389]]}, "structure_after_r2SCAN": {"cell_angstrom": [10.5, 10.5, 29.0], "elements": "O O O O O Si O Si O O O O Si O Si O Si O Si O O O O Si O Si Si Si O Si O O O Si O Si Si O Si Si O O Si O O Si O Si O O O O O O O Si Si O O O O Si O O O O O O Si O O Si O Hf O O O O Hf Hf O O Hf O O Hf O O Hf O Hf O O O O O Hf O Hf O O O O O O O Hf O O O Hf Hf Hf O O Hf O Hf Hf O O O Hf Hf Hf O O O O O O Hf Hf Hf O O Hf O O O O O O Hf O Sr O Sr O Sr O O O Ga O Sr Sr Ga O Sr O", "tags": "00010111010101100110000000010110111000000010110111001100010111111011110112222121121122112121222212112222122121122112121222111122211211121111121211111111111111111", "positions_angstrom": [[1.98, 3.914, 7.93], [7.871, 2.614, 8.048], [5.545, 5.747, 6.552], [3.837, 7.147, 8.485], [4.013, 0.08, 5.972], [1.771, 1.723, 11.971], [1.948, 5.461, 12.438], [0.726, 4.668, 11.726], [9.98, 6.447, 5.17], [8.987, 1.47, 12.897], [4.756, 4.007, 8.32], [5.304, 2.588, 10.602], [0.583, 4.335, 8.66], [5.37, 8.304, 10.416], [4.112, 8.804, 11.31], [0.914, 9.46, 8.909], [7.845, 2.907, 6.433], [0.95, 3.101, 12.026], [2.088, -0.0, 9.496], [8.814, 4.104, 5.912], [8.344, 1.584, 5.597], [6.611, 7.559, 8.229], [1.002, 4.284, 5.516], [5.262, 9.753, 6.588], [1.362, 9.98, 6.396], [8.335, 0.04, 6.12], [10.143, 5.045, 6.011], [8.7, 0.646, 11.58], [5.351, 8.254, 5.964], [5.592, 5.282, 12.353], [9.659, 9.962, 11.146], [2.798, 0.661, 8.223], [9.762, 5.043, 12.317], [6.221, 10.277, 12.932], [5.714, 1.332, 13.121], [9.176, 7.733, 5.809], [5.084, 4.227, 6.75], [10.095, 8.07, 7.105], [2.203, 3.553, 6.342], [0.196, 9.522, 7.461], [6.27, 3.27, 6.182], [4.989, 9.603, 8.175], [4.929, 2.415, 12.174], [9.394, 0.018, 7.375], [8.52, 1.7, 10.372], [5.722, 3.956, 9.739], [2.123, 1.965, 6.037], [2.909, 6.634, 13.039], [7.206, 10.35, 11.635], [5.281, 5.173, 10.755], [6.756, 10.362, 6.459], [8.835, 9.25, 5.191], [3.003, 7.745, 11.818], [4.811, 9.515, 12.59], [10.26, 2.956, 8.832], [2.582, 0.539, 6.624], [6.294, 7.138, 6.682], [3.165, 9.779, 10.447], [7.734, 7.048, 6.001], [4.478, 6.156, 13.157], [7.409, 4.029, 9.85], [8.621, 6.234, 12.174], [7.113, 5.723, 12.684], [2.172, 7.367, 14.238], [1.542, 1.169, 10.462], [10.331, 5.324, 7.613], [3.352, 2.065, 12.34], [0.79, 4.984, 10.126], [8.621, 2.926, 9.385], [5.356, 3.772, 12.985], [3.7, 4.014, 5.934], [5.023, 8.055, 8.808], [6.569, 7.318, 18.124], [1.47, 7.109, 22.216], [4.968, 0.426, 23.744], [-0.28, 0.74, 21.918], [4.967, 3.233, 23.682], [4.991, 2.077, 20.053], [8.471, 1.859, 22.211], [5.214, 0.964, 18.182], [8.539, 2.281, 20.142], [1.468, 0.427, 23.739], [3.257, 3.243, 19.564], [10.106, 9.76, 18.15], [4.972, 8.486, 23.69], [4.971, 7.11, 22.22], [3.118, 7.207, 18.024], [1.91, -0.198, 16.666], [3.221, 9.775, 23.315], [3.173, 1.756, 18.17], [-0.278, 9.777, 23.314], [8.444, 4.677, 18.972], [3.22, 0.741, 21.924], [8.47, 5.674, 23.741], [4.965, 5.673, 23.744], [6.724, 8.518, 21.739], [1.261, 0.631, 18.299], [-0.28, 5.993, 21.922], [10.039, 3.194, 16.274], [4.582, 9.7, 19.083], [1.468, 5.673, 23.737], [3.22, 5.994, 21.921], [1.466, 3.234, 23.676], [6.719, 5.994, 21.928], [8.748, 1.864, 15.529], [3.213, 3.263, 21.726], [-0.283, 4.522, 23.306], [6.237, 5.186, 16.966], [-0.28, 8.514, 21.736], [1.464, 7.198, 20.099], [-0.27, 3.338, 19.54], [3.216, 4.523, 23.308], [4.969, 1.859, 22.215], [8.718, 4.693, 15.973], [-0.29, 1.975, 17.936], [6.721, 9.776, 23.32], [6.93, -0.193, 18.722], [1.469, 1.858, 22.208], [6.92, 3.434, 19.584], [1.473, 8.484, 23.685], [8.468, 3.235, 23.68], [-0.285, 3.264, 21.723], [1.569, 5.777, 18.529], [6.548, 8.624, 19.602], [-0.215, 8.384, 19.524], [-0.122, 6.956, 18.056], [6.718, 3.268, 21.729], [6.72, 0.744, 21.93], [8.472, 8.486, 23.693], [1.602, 9.706, 19.673], [3.251, 4.648, 18.041], [6.718, 4.524, 23.313], [4.918, 5.963, 18.27], [3.186, 8.48, 19.637], [4.902, 7.288, 20.086], [8.475, 0.427, 23.741], [8.115, 6.072, 17.278], [1.392, 2.034, 20.013], [5.202, 1.013, 16.237], [6.641, 2.438, 17.94], [1.485, 4.522, 20.022], [3.228, 8.517, 21.734], [0.399, 4.363, 17.722], [8.471, 7.113, 22.221], [0.834, 2.364, 15.051], [0.642, 8.756, 12.456], [8.427, 7.793, 20.029], [8.078, 8.759, 9.747], [9.902, 9.734, 14.637], [0.817, 8.282, 16.097], [8.476, 7.728, 16.107], [6.964, 9.608, 14.186], [8.644, 6.834, 10.724], [10.134, 1.088, 14.251], [5.198, 4.602, 19.656], [8.236, -0.037, 16.826], [6.62, 3.115, 15.545], [8.432, 8.518, 14.467], [1.315, 0.63, 13.074], [3.06, 1.114, 15.136], [9.122, 7.384, 13.239]]}, "run_times": ["melt and quench of 2 cells with the learned potential PET-MAD, 64 runs (161 atoms): 2,079 to 7,228 s each on 4 vCPUs (AMD EPYC, Intel Xeon).", "r²SCAN relaxation, 128 runs (161 atoms): 100 to 903 s each on 16 vCPUs (AMD EPYC, Intel Xeon).", "HSE06 single point, 4 runs (161 atoms): 386 to 603 s each on 16 vCPUs (AMD EPYC)."]}